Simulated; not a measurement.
{"property": "charge levels of a point defect", "host": "wurtzite AlN", "formula": "AlN", "space_group": "P6_3mc", "defect": "Ge on a site of Al", "symbol": "Ge_Al", "method": "The defects' values and the gaps are calculated by DFT, and not measured. The main ones are the hybrid HSE06's, with PBE0's and r²SCAN's beside them where those were obtained. The program is the DFT code, a plane-wave PAW code, at 420 eV, with one mean-value k-point in each supercell. In every functional the cell is held at r²SCAN's lattice, and the host's sites and the distances between them are r²SCAN's. At each charge r²SCAN relaxed many starts in the small cell (sites, bonds made or broken, spins and random moves), and the best of those in the main cell. HSE06 then relaxed the best few at the charges that might be stable, with further starts where a carrier might settle on one atom. PBE0, whose gap is wider, relaxed HSE06's lowest states again. Charged cells have Kumagai and Oba's correction (Phys. Rev. B 89, 195205), by our own code, with the static permittivity. Band edges are the perfect crystal's in the same functional, a hybrid's from a coarse mesh plus r²SCAN's change to a fine one, and they aren't shifted to the measured gap. As a check of the size, r²SCAN's lowest structures were relaxed again in the large cell. There is no spin–orbit coupling, dispersion term or vibrational energy. Each run's spin is collinear and fixed. Open shells with no net spin were tried only on dangling bonds in a covalent crystal, or where some moments had turned over by themselves. Holes on separate anions were mostly tried only with parallel spins, so their net spin is undecided.", "known_error": "Against 60 measured levels of pairs, most of them in Si and none a deep one in an oxide, this method's HSE06 missed by 0.09 eV on average and by at most 0.42, so close levels or spins may be in the wrong order, and 14 of the 60 came out metastable or at or beyond a band's edge. Against 18 measured binding energies HSE06 missed by 0.21 eV on average and by at most 0.74, nearly always binding too strongly. Other functionals' values weren't checked against measurements. Levels in wide-gap oxides and nitrides are probably less sure, since they move with the share of exact exchange. The large cell moved about 95% of r²SCAN's levels and bindings by 0.09 eV or less, though it tends to move a layered host's further. Searching 61 defects again, with three times the random moves, found a lower state in HSE06 for 5 of them, by 0.2 to 0.5 eV, and at 7 of 183 stable charges.", "definitions": "Each charge has the lowest sites, shape and spin that were found for it, so a level may join states on unlike sites. Levels are thermodynamic. Stable charges, structures and unlabelled values are HSE06's. A level at or just beyond an edge is of a localised state, and may lie inside the real gap, above all where HSE06's is too narrow. Another functional's values are for the same charges, from its own valence band, and may lie outside its own gap. They're left out where no such state was obtained in it, or its lowest isn't counted. A state isn't counted if a carrier has over 30% of its weight spread on the far half of the atoms, so shallow, hydrogen-like levels are missing, and such a donor or acceptor shows as charged across the gap. Nor is one in which the host breaks down at an extreme charge, by joining its anions with more holes than the parts bring or by further atoms leaving their sites, though most that have a milder charge's shape do count, as do most pairs with v_O at +2. Such states weren't searched in full. A state's energy is its cell's less the perfect cell's, with its electrons exchanged at the valence band's top and no reservoir for its atoms. Its nearest atoms are in Å from its middle. An atom's moment is the spin in its share of the cell, which can be a neighbour's dangling bond's. A small v is a vacancy.", "notes_with_values_in_HSE06_unless_they_name_another_method": [], "band_gap_eV": {"HSE06": 5.6, "PBE0": 6.32, "r2SCAN": 4.88}, "stable_charges_in_HSE06": [1, -1], "charge_transition_levels": [{"transition": "(+1/-1)", "above_valence_band_eV": {"HSE06": 4.77, "PBE0": 5.15, "r2SCAN": 4.16, "r2SCAN_in_the_large_cell": 4.16}, "below_conduction_band_in_HSE06_eV": 0.83}], "levels_of_metastable_charges_between": [{"transition": "(+1/0)", "above_valence_band_eV": {"HSE06": 5.24, "PBE0": 5.63, "r2SCAN": 4.56, "r2SCAN_in_the_large_cell": 4.56}, "below_conduction_band_in_HSE06_eV": 0.36}, {"transition": "(0/-1)", "above_valence_band_eV": {"HSE06": 4.3, "PBE0": 4.67, "r2SCAN": 3.76, "r2SCAN_in_the_large_cell": 3.75}, "below_conduction_band_in_HSE06_eV": 1.3}], "states": [{"method": "HSE06", "charge": 1, "stable_for_fermi_levels_eV": [0.0, 4.77], "net_spin_μB": 0, "structure": "One Ge lies on a 4-fold site of Al, with 4 N at 1.87 to 1.88 Å.", "energy_eV": {"HSE06": -3757.869}, "of_which_Kumagai_Oba_correction_eV": 0.264, "nearest_atoms": ["Ge 0.00 0.00 0.00", "N -1.53 0.89 -0.59", "N 0.00 -1.77 -0.59", "N 1.53 0.89 -0.59", "N 0.00 0.00 1.88"]}, {"method": "HSE06", "charge": 0, "stable_for_fermi_levels_eV": null, "net_spin_μB": 1, "structure": "One Ge lies on a 4-fold site of Al, with 4 N at 1.97 to 2.00 Å. Its largest moments, in μB, are 0.28 on Ge, 0.16 on N, 0.16 on N and 0.14 on N.", "energy_eV": {"HSE06": -3752.63}, "of_which_Kumagai_Oba_correction_eV": 0}, {"method": "HSE06", "charge": -1, "stable_for_fermi_levels_eV": [4.77, 5.6], "net_spin_μB": 0, "structure": "One Ge lies on a 4-fold site of Al, with 3 N at 2.01 Å. Of the host's other atoms, these have drawn together: Al–N from 3.08 to 1.97 Å.", "energy_eV": {"HSE06": -3748.331}, "of_which_Kumagai_Oba_correction_eV": 0.136, "nearest_atoms": ["Ge 0.00 0.00 0.00", "N -0.01 1.85 -0.78", "N -1.61 -0.92 -0.78", "N 1.60 -0.93 -0.79", "N -0.01 0.01 2.73"], "next_state_found": {"method": "HSE06", "higher_by_eV": {"HSE06": 0.46}, "net_spin_μB": 0, "structure": "One Ge lies on a 4-fold site of Al, with 4 N at 2.02 to 2.61 Å."}}, {"method": "HSE06", "charge": -2, "stable_for_fermi_levels_eV": null, "net_spin_μB": 1, "structure": "One Ge lies 0.35 Å from a 4-fold site of Al, with 4 N at 2.03 to 2.60 Å. Of the host's other atoms, these have drawn together: Al–N from 3.08 to 1.98 Å. Its largest moments, in μB, are 0.39 on Ge and 0.13 on N.", "energy_eV": {"HSE06": -3742.419}, "of_which_Kumagai_Oba_correction_eV": 0.631}, {"method": "HSE06", "charge": -3, "stable_for_fermi_levels_eV": null, "net_spin_μB": 0, "structure": "One Ge lies 0.45 Å from a 4-fold site of Al, with 3 N at 2.09 to 2.54 Å and 2 Al at 2.66 to 2.68 Å. Of the host's other atoms, these have drawn together: Al–N from 3.08 to 1.97 Å.", "energy_eV": {"HSE06": -3736.57}, "of_which_Kumagai_Oba_correction_eV": 1.512}], "search": {"charges_tried": [-3, -2, -1, 0, 1, 2, 3], "r2SCAN_relaxations_in_the_small_cell": 344, "r2SCAN_relaxations_in_the_main_cell": 26, "HSE06_relaxations": 8}, "host_crystal": {"lattice": "relaxed in r²SCAN", "primitive_cell_Å": ["3.1066 0.0000 0.0000", "-1.5533 2.6904 0.0000", "0.0000 0.0000 4.9785"], "atoms_Å": ["Al 0.0000 1.7936 0.0010", "Al 1.5533 0.8968 2.4902", "N 0.0000 1.7936 1.9008", "N 1.5533 0.8968 4.3900"], "static_permittivity_in_r2SCAN_xx_yy_zz": [7.7, 7.7, 9.1], "supercells": {"small": {"atoms": 72, "nearest_image_Å": 9.6}, "main": {"atoms": 160, "nearest_image_Å": 12.4, "matrix": [[-4, 0, 0], [1, -2, 2], [2, 5, 0]], "k_point": [0.188, 0.145, 0.25]}, "large": {"atoms": 320, "nearest_image_Å": 15.9}}}, "run_times": ["search of many r²SCAN relaxations, four at a time, in the small cell, 7 runs (72 atoms): 244 to 855 s each on 16 vCPUs (AMD EPYC).", "r²SCAN relaxation, in the main cell, 27 runs: 26 to 186 s each on 8 vCPUs (AMD EPYC).", "HSE06 band edges, in the primitive cell (4 atoms): 8 s on 32 vCPUs (AMD EPYC).", "r²SCAN band edges, in the primitive cell, 2 runs (4 atoms): 6 to 10 s each on 32 vCPUs (AMD EPYC).", "HSE06 relaxation, in the main cell, 9 runs: 5 to 16 s each on one H100.", "r²SCAN relaxation, in the large cell: 29 s on 32 vCPUs (AMD EPYC).", "r²SCAN relaxation, in the large cell, 5 runs: 5 to 7 s each on one H100.", "PBE0 relaxation, in the main cell, 6 runs: 4 to 7 s each on one H100.", "PBE0 band edges, in the primitive cell (4 atoms): 9 s on 32 vCPUs (AMD EPYC)."]}